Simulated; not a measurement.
{"formula": "Co12P7", "space_group": "P-6", "property": "orbital make-up of the electronic states", "method": {"name": "r²SCAN, with Löwdin's projections of the states", "program": "our DFT code", "known_error": "In our tests on 61 crystals, our DFT code and VASP agreed within 0.05 eV on a centre and 1 point on a share nine times in ten, but another choice of orbitals often changes a share by 10 to 60% of itself, and typically moves a centre by 0.1 eV, or by 0.3 for an early metal's d and 0.7 for a metal's p."}, "notes": ["Our DFT code projects the states on free atoms' orbitals, made orthogonal by Löwdin's method, and our own script averages over energy, so counts and shares are approximate.", "A shell's centre is the mean energy of the middle 80% of its filled states, over all its element's atoms, and its marks are the means around their 10% and 90% points. Its count includes its share of the bonds, so a formally empty shell has one too.", "Energies are from the Fermi level, and states are counted down to −12 eV, or −17 for P 3p. A shell may have gaps between its marks, so its centre is a mean and needn't be a level. Weight in a distant band can pull a mark far out, and the centre too.", "Densities of states are of both spins, and are converged to about 5%, except beside narrow peaks and in dips. Those at the Fermi level are averaged over about 0.1 eV, so beside a steep edge they take in its tail.", "The rest of the states lies in shells that aren't named, such as most elements' outer s, or in no orbital, as between the atoms. Most metals' empty p shells aren't projected on, so their neighbours' counts and shares take in part of that weight.", "The remaining notes are on the crystal's structure and ground state.", "r²SCAN puts the magnetic metals Cr, Fe and Co too low in energy beside many of their compounds, so one that has been made can seem unstable, most of all where that element is among its competing phases.", "r²SCAN can give a metal moments that are too large, or that the real one lacks, and can choose the wrong order."], "values": {"filled_shells": {"Co 3d": {"electrons_per_atom": 8.0, "centre_eV": -2.3, "lower_mark_eV": -5.0, "upper_mark_eV": -0.8}, "P 3p": {"electrons_per_atom": 3.7, "centre_eV": -5.85, "lower_mark_eV": -8.1, "upper_mark_eV": -2.9}}, "states_at_the_fermi_level_per_eV_per_atom": 0.41, "mean_states_per_eV_per_atom_in_ranges_from_the_fermi_level": {"−1.5 to 0 eV": 1.2, "−0.3 to 0 eV": 0.4, "0 to 0.3 eV": 0.35, "0 to 1.5 eV": 0.52}, "shares_at_the_fermi_level_percent": {"Co 3d": 84, "P 3p": 11, "the rest": 6}, "states_at_the_fermi_level_per_eV_per_atom_of_its_element": {"Co 3d": 0.54, "P 3p": 0.12}}, "structure": {"cell": {"a": 8.349, "c": 3.326}, "sites": [["Co", "3j", 0.0097, 0.265, 0], ["Co", "3j", 0.1332, 0.6314, 0], ["Co", "3k", 0.192, 0.1928, 0.5], ["Co", "3k", 0.5276, 0.1351, 0.5], ["P", "1a", 0, 0, 0], ["P", "3j", 0.4421, 0.2806, 0], ["P", "3k", 0.1579, 0.4477, 0.5]], "relaxed_in": "r²SCAN", "starting_structure": "a calculated one from the Open Quantum Materials Database"}, "ground_state": {"method": "r²SCAN", "program": "our DFT code", "energy_above_hull_meV_per_atom": 71, "magnetic_order": "antiferromagnetic"}, "notes_on_the_results": {"notes": ["Within 1.5 eV of the Fermi level the density of states, per eV and atom and averaged over about 0.1 eV, is highest (1.98) at −1.30 eV. It stays above half of that from −2.23 to −0.63 eV. Within 1.5 eV of the Fermi level it is lowest (0.31) at +0.20 eV."]}, "run_times": {"this_property": ["Our DFT code, r²SCAN single point with density of states (38 atoms, 150 k-points, 810-point k-mesh for the density of states, spin-polarised): 3.0 min on 16 vCPUs (AMD EPYC)."]}}